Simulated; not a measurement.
{"formula": "LaFeN3", "space_group": "C2/m", "property": "magnetic ordering temperature, exchange couplings and magnons", "method": {"name": "r²SCAN linear response, with a classical Monte Carlo", "program": "The DFT code and UppASD 6.0.2"}, "notes": ["The spins are turned slightly, with all the electrons free to relax, and the energy is mapped on E = −Σ J e·e over pairs of unit vectors, so a positive J favours parallel spins.", "The magnons are from linear spin-wave theory without anisotropy.", "The Curie–Weiss temperature is much rougher than an ordering temperature, and can have the wrong sign where couplings compete.", "A coupling's neighbours are the number of such pairs that an atom of its first site has, on average.", "With the same couplings, quantum spins S would have mean-field and Curie–Weiss temperatures (S + 1)/S times as large as these classical ones.", "An element's sites are numbered as they come in the structure.", "The remaining notes are on the crystal's structure and ground state.", "r²SCAN can choose the wrong magnetic order, or give one to a crystal that really has none."], "caution": "Some of these results are doubtful; see the notes after them.", "structure": {"cell": {"a": 10.929, "b": 4.007, "c": 7.457, "beta": 102.24}, "sites": [["La", "4i", 0.1747, 0, 0.2867], ["Fe", "4i", 0.4592, 0, 0.3449], ["N", "4i", 0.3491, 0, 0.9558], ["N", "4i", 0.3709, 0, 0.5324], ["N", "4i", 0.3938, 0, 0.116]], "relaxed_in": "r²SCAN", "starting_structure": "a calculated one from the Alexandria database"}, "values": {"neel_temperature_K": 84, "mean_field_temperature_K": 935, "curie_weiss_temperature_K": -988, "model_keeps_the_order": true, "magnon_bandwidth_meV": 264, "fastest_magnon_speed_km_per_s": 100, "slowest_magnon_speed_km_per_s": 3.5, "mean_spins_with_what_they_induce_μB": {"Fe": 1.22}, "chief_couplings": [{"pair": "Fe–Fe", "distance_Å": 2.3, "neighbours": 1, "spins": "opposed", "J_meV": -213.4}, {"pair": "Fe–Fe", "distance_Å": 4.01, "neighbours": 2, "spins": "opposed", "J_meV": -8.7}, {"pair": "Fe–Fe", "distance_Å": 4.62, "neighbours": 2, "spins": "parallel", "J_meV": -1.7}, {"pair": "Fe–Fe", "distance_Å": 5.4, "neighbours": 1, "spins": "opposed", "J_meV": -21.5}, {"pair": "Fe–Fe", "distance_Å": 6.44, "neighbours": 2, "spins": "half opposed", "J_meV": 1.8}, {"pair": "Fe–Fe", "distance_Å": 7.46, "neighbours": 2, "spins": "parallel", "J_meV": -3.8}]}, "ground_state": {"method": "r²SCAN", "program": "dft", "energy_above_hull_meV_per_atom": 203, "magnetic_order": "antiferromagnetic"}, "notes_on_the_results": {"notes": ["In this calculation it is an insulator. The moments on N1 (0.33 μB) and N3 (0.19 μB) count as induced, and not as spins. Induced moments are by Hirshfeld's partitioning.", "All of one atom's couplings add up to: Fe +242 meV. In such a sum each counts as positive where it favours this order. The model fades them out between 7 and 14 Å, and each sum is of the faded ones, though the chief couplings are given whole. In the model, parallel spins lie 249 meV per spin above this order, with the structure held.", "In the model this order is stable against every small turn, so no spiral, canting or other order lies lower.", "In one direction its order has next to no stiffness, since its layers or chains are hardly coupled or since couplings cancel, and a lone layer or chain of such spins never quite orders. So the Monte Carlo's figure is only an estimate: the temperature at which the order spreads across the finite sample that was simulated, or across one of its layers. Whether and where the real crystal orders would depend on its anisotropy and on quantum fluctuations, which are left out.", "The response is on a k-mesh of 60 points, with a smearing of 0.05 eV.", "For Cr, Mn, Fe and Ni, r²SCAN's couplings are usually too strong (judging by Alaei et al., arXiv:2504.15764). Classical spins order too low, which partly hides that in the temperature.", "The remaining notes are on the crystal's structure and ground state.", "Another structure of this formula, one built by analogy with a form of LaMnN₃, in space group C2/m too but with its atoms arranged differently, lies 38 meV per atom below the crystal.", "Without a U, the gap in r²SCAN of a compound with moments on an open d shell can be several times too narrow."]}, "run_times": {"this_property": ["r²SCAN single point (20 atoms, 60 k-points, spin-polarised, light settings): 22 s on 16 vCPUs (Intel Xeon).", "r²SCAN single point with exchange couplings (20 atoms, 60 k-points, spin-polarised): 11 min on 16 vCPUs (Intel Xeon).", "UppASD, classical Heisenberg Monte Carlo temperature scan with the model's ground state and spin waves (4 spins and 274 couplings per cell, supercells of some thousands of spins): 3.5 min on 2 vCPUs (AMD EPYC).", "UppASD, classical Heisenberg Monte Carlo temperature scan with the model's ground state and spin waves, repeated with runs 16 times as long (4 spins and 274 couplings per cell, supercells of some thousands of spins): 33 min on 4 vCPUs (AMD EPYC).", "Together these used 5.3 vCPU-hours."]}}